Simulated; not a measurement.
{"formula": "CuHgI3", "space_group": "C2/m", "property": "electric field gradients and quadrupole couplings", "method": {"name": "r²SCAN+rVV10", "program": "dft", "known_error": "These runs use's own PAW data, which differ from the ground state's."}, "notes": ["The gradients are for atoms at rest. Vzz is the tensor's principal value of largest size. A coupling is the size of eQVzz/h, for the isotope's tabulated quadrupole moment Q (Stone, IAEA, INDC(NDS)-0833, 2021). A site's number counts its element's sites in the structure's order.", "Spin–orbit coupling is left out, which can move the gradients at and beside Hg and I. In our tests it moved some heavy elements' by next to nothing, and Bi's in Bi₂Se₃ by over half.", "We haven't compared a gradient at Hg with measurement, so the known error doesn't cover it.", "The remaining notes are on the crystal's structure and ground state.", "r²SCAN binds monovalent Cu in halides too weakly against divalent Cu and the metal, by 0.3 to 0.5 eV for each Cu atom in our tests against measurement. So it makes the real CuCl, CuBr and CuI unstable, and halides with less Cu too stable.", "r²SCAN+rVV10 puts Cu's and Ag's filled d levels too high, so such a compound's gap is typically 1 to 2 eV too narrow, and can close."], "caution": "Some of these results are doubtful; see the notes after them.", "structure": {"cell": {"a": 14.096, "b": 4.289, "c": 11.97, "beta": 97.86}, "sites": [["Cu", "4i", 0.1974, 0, 0.3173], ["Hg", "4i", 0.4107, 0, 0.219], ["I", "4i", 0.1319, 0, 0.9322], ["I", "4i", 0.3601, 0, 0.432], ["I", "4i", 0.3769, 0, 0.767]], "relaxed_in": "r²SCAN+rVV10", "starting_structure": "a calculated one from the Alexandria database"}, "values": {"sites": {"Cu": {"Vzz_1e21_V_per_m2": 8.7, "asymmetry": 0.01, "isotope": "63Cu", "quadrupole_coupling_size_MHz": 46.3, "highest_NQR_line_MHz": 23.1}, "Hg": {"Vzz_1e21_V_per_m2": -16.4, "asymmetry": 0.99, "isotope": "201Hg", "quadrupole_coupling_size_MHz": 153, "highest_NQR_line_MHz": 88.2}, "I1": {"Vzz_1e21_V_per_m2": -50.6, "asymmetry": 0.25, "isotope": "127I", "quadrupole_coupling_size_MHz": 842, "highest_NQR_line_MHz": 249}, "I2": {"Vzz_1e21_V_per_m2": 51.7, "asymmetry": 0.93, "isotope": "127I", "quadrupole_coupling_size_MHz": 861, "highest_NQR_line_MHz": 230}, "I3": {"Vzz_1e21_V_per_m2": -29.0, "asymmetry": 0.09, "isotope": "127I", "quadrupole_coupling_size_MHz": 483, "highest_NQR_line_MHz": 145}}}, "ground_state": {"method": "r²SCAN+rVV10", "program": "dft", "energy_above_hull_meV_per_atom": 61, "magnetic_order": "none"}, "notes_on_the_results": {"notes": ["Where the asymmetry is near 1, Vzz's sign and axis say little."]}, "run_times": {"this_property": ["r²SCAN+rVV10 single point with electric field gradients (10 atoms, 120 k-points): 31 s on 4 vCPUs (Intel Xeon)."]}}